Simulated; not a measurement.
{"formula": "LaU2O7", "space_group": "P2_1/m", "property": "electric field gradients and quadrupole couplings", "method": {"name": "r²SCAN+U (U = 1 eV on uranium)", "program": "dft", "known_error": "In our tests on 74 crystals, none a known magnet or with a U, 83 quadrupole couplings lay typically 10% from the measured ones, but small ones can be far off, and in four salts with nearly degenerate d orbitals Fe's Mössbauer splittings were mostly 1.6 to 3 times too large."}, "notes": ["The gradients are for atoms at rest. Vzz is the tensor's principal value of largest size. A coupling is the size of eQVzz/h, for the isotope's tabulated quadrupole moment Q (Stone, IAEA, INDC(NDS)-0833, 2021). A site's number counts its element's sites in the structure's order.", "Spin–orbit coupling is left out, which can move the gradients at and beside U. In our tests it moved some heavy elements' by next to nothing, and Bi's in Bi₂Se₃ by over half.", "The gradients are those of the magnetic state, whose order, uneven filling of the orbitals or slight distortion can give a site a gradient or an asymmetry that the structure's symmetry forbids. Where it makes a site's atoms differ, the largest is given. An NQR line leaves out the hyperfine field of that order, which would split it.", "The remaining notes are on the crystal's structure and ground state.", "The ground state's moments on uranium are the spins alone, without the orbital moments that spin–orbit coupling brings. The real moments on uranium, and their order, may be quite different, or they may vanish.", "In our tests on UO₂, CeO₂ and CeF₃, the gap in r²SCAN+U was about 1 to 3 eV too narrow (against the measured gaps in Chen and Kaltsoyannis, J. Phys. Chem. C 126, 11426, 2022; Lukens et al., Chemical Science, 2023; and Itoh et al., Journal of Luminescence, 2009).", "With spin–orbit coupling a gap in r²SCAN+U is usually too narrow, so it needn't be nearer the real one than the gap without.", "r²SCAN+U can choose the wrong magnetic order, or give one to a crystal that really has none.", "With a U, an order of the f orbitals can distort a crystal far more than it really does."], "caution": "The crystal's structure or ground state is in some doubt; see the notes after the results.", "values": {"sites": {"La": {"Vzz_1e21_V_per_m2": -3.28, "asymmetry": 0.18, "Vzz_axis": "at 54° to its shortest bond (to O)", "isotope": "139La", "quadrupole_coupling_size_MHz": 16.3, "highest_NQR_line_MHz": 3.49}, "U1": {"Vzz_1e21_V_per_m2": null}, "U2": {"Vzz_1e21_V_per_m2": null}, "O1": {"Vzz_1e21_V_per_m2": -2.06, "asymmetry": 0.57, "isotope": "17O", "quadrupole_coupling_size_MHz": 1.27, "highest_NQR_line_MHz": 0.362}, "O2": {"Vzz_1e21_V_per_m2": 1.74, "asymmetry": 0.2, "isotope": "17O", "quadrupole_coupling_size_MHz": 1.08, "highest_NQR_line_MHz": 0.321}, "O3": {"Vzz_1e21_V_per_m2": 0.87, "asymmetry": 0.38, "isotope": "17O", "quadrupole_coupling_size_MHz": 0.541, "highest_NQR_line_MHz": 0.158}, "O4": {"Vzz_1e21_V_per_m2": -2.69, "asymmetry": 0.74, "isotope": "17O", "quadrupole_coupling_size_MHz": 1.67, "highest_NQR_line_MHz": 0.46}, "O5": {"Vzz_1e21_V_per_m2": 2.31, "asymmetry": 0.18, "isotope": "17O", "quadrupole_coupling_size_MHz": 1.43, "highest_NQR_line_MHz": 0.425}, "O6": {"Vzz_1e21_V_per_m2": 4.3, "asymmetry": 0.02, "isotope": "17O", "quadrupole_coupling_size_MHz": 2.66, "highest_NQR_line_MHz": 0.799}, "O7": {"Vzz_1e21_V_per_m2": 1.14, "asymmetry": 0.32, "isotope": "17O", "quadrupole_coupling_size_MHz": 0.705, "highest_NQR_line_MHz": 0.208}}}, "structure": {"cell": {"a": 6.836, "b": 3.816, "c": 10.65, "beta": 101.46}, "sites": [["La", "2e", 0.2486, 0.25, 0.0002], ["U", "2e", 0.6788, 0.25, 0.3015], ["U", "2e", 0.8196, 0.25, 0.6968], ["O", "2e", 0.0204, 0.25, 0.3334], ["O", "2e", 0.1837, 0.25, 0.7613], ["O", "2e", 0.334, 0.25, 0.2451], ["O", "2e", 0.4641, 0.25, 0.6553], ["O", "2e", 0.6089, 0.25, 0.0982], ["O", "2e", 0.7549, 0.25, 0.4938], ["O", "2e", 0.8881, 0.25, 0.9039]], "relaxed_in": "r²SCAN+U (U = 1 eV on uranium)", "starting_structure": "a calculated one from the Alexandria database"}, "ground_state": {"method": "r²SCAN+U", "program": "dft", "energy_above_hull_meV_per_atom": 49, "magnetic_order": "ferromagnetic"}, "notes_on_the_results": {"notes": ["In 10²¹ V/m², Vzz comes out as −6.75 (asymmetry 0.77) at U1 and +17.0 (asymmetry 0.15) at U2. That isn't given as a value, since the f shell may be partly filled, and this calculation can't be relied on for which of its orbitals are filled.", "The remaining notes are on the crystal's structure and ground state.", "The crystal's relaxation began in space group R-3m with 10 atoms in the primitive cell, and didn't keep that symmetry.", "The electrons with a U may settle in several states, and this is the lowest that a search found in this cell."]}, "run_times": {"this_property": ["r²SCAN+U single point with electric field gradients (20 atoms, 150 k-points, spin-polarised): 81 s on 16 vCPUs (AMD EPYC)."]}}